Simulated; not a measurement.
{"formula": "Ba2LaFe3O9", "space_group": "P-3m1", "property": "magnetic ground state among collinear orders", "method": {"name": "r²SCAN+U (U = 2.5 eV on Fe)", "program": "dft", "known_error": "On oxides and halides with a U in our tests, it told rightly whether a magnet has a net moment or is an antiferromagnet in 158 of 184, missed measured ordered moments by 0.3 μB on average, and gave an order to 10 of 11 that really have none. Its competing phases and elements may have used one too. Put on one zero, their energies agreed within 0.13 meV per atom in nine of ten, but about one magnetic run in fifty ended in another state."}, "notes": ["The moments are spins alone, and a site's is that within a sphere whose radius is about 0.4 of its atom's shortest bond.", "A label such as Fe1 counts that element's sites, in the structure's order.", "In our tests on oxides, the gap in r²SCAN with a U missed measured ones by 0.5 eV on average, and was about as often too wide as too narrow."], "caution": "Some of these results are doubtful; see the notes after them.", "structure": {"cell": {"a": 5.577, "c": 6.817}, "sites": [["Ba", "2d", "1/3", "2/3", 0.3364], ["La", "1a", 0, 0, 0], ["Fe", "1b", 0, 0, 0.5], ["Fe", "2d", "1/3", "2/3", 0.8317], ["O", "3e", 0.5, 0, 0], ["O", "6i", 0.1639, 0.8361, 0.681]], "relaxed_in": "r²SCAN+U (U = 2.5 eV on Fe)", "starting_structure": "a calculated one from the Materials Project"}, "values": {"magnetic_order": "antiferromagnetic", "kind_of_order_is_decided_in_this_method": true, "net_moment_μB_per_formula_unit": 0.0, "site_moments_μB": {"Fe1": [3.77, -3.77], "Fe2": [3.72, -3.72, 3.28, -3.28], "O2": [0.05, -0.05, 0.0]}, "list_of_orders": [{"order": "parallel spins", "energy_meV_per_magnetic_atom": 0}, {"order": "spins opposed in 1/6 of the Fe2–Fe2 pairs at 3.94 Å and 1/6 of the Fe1–Fe2 pairs at 3.94 Å", "energy_meV_per_magnetic_atom": 7.2}, {"order": "the ground state's order (spins opposed in none of the Fe2–Fe2 pairs at 3.94 Å and half of the Fe1–Fe2 pairs at 3.94 Å)", "energy_meV_per_magnetic_atom": 25}, {"order": "spins opposed in all of the Fe2–Fe2 pairs at 3.94 Å and all of the Fe1–Fe2 pairs at 3.94 Å", "energy_meV_per_magnetic_atom": 221}]}, "ground_state": {"method": "r²SCAN+U", "program": "dft", "energy_above_hull_meV_per_atom": 19}, "notes_on_the_results": {"notes": ["By their coarse meshes of k-points, the list's energies can be several meV off.", "Spins are opposed in half of the Fe1–Fe2 pairs at 3.93 Å and in none of the Fe2–Fe2 pairs at 3.95 Å. The spins form (001) layers 2.3 Å apart, three up and three down. The pairs that O bridges at over 140° are Fe–O–Fe at 3.93 Å (174°), half opposed; and Fe–O–Fe at 3.95 Å (180°), all parallel.", "This is the lowest state found from 13 collinear starts. The list's distances and energies, per Fe, are from rougher runs with fewer k-points, on the structure relaxed from parallel spins. With the two compared states relaxed and with the full k-points, this state lies 15.0 meV per Fe below parallel spins. The list leaves out further states, from +47 up.", "In its magnetic order, a distortion shifts atoms by up to 0.05 Å, which is averaged out in the structure that is given. Before that averaging, half of Fe2 has 6 O at 1.92 Å and half has 6 O (3 at 1.94 and 3 at 2.03 Å); Fe1 has 6 O (3 at 1.96 and 3 at 2.06 Å).", "The electrons with a U may settle in several states, and this is the lowest that a search found in this cell."]}}